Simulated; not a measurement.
{"formula": "NiRh2In3", "space_group": "P-3m1", "property": "Bader charges", "method": {"name": "r²SCAN, with Bader's analysis of the density", "program": "our DFT code", "known_error": "In our tests on over 100 crystals, our DFT code's and VASP's mean charges of an element differed by 0.01 e in the median, and by about 0.3 e at most, in perchlorates, where our DFT code's match a calculation with all the electrons."}, "notes": ["Sites are numbered by element in the order of the structure's list, and are given only where an element's atoms differ by 0.05 e or more.", "A Bader charge is not an oxidation state: in a salt it's usually smaller, and in an alloy it also counts how the atoms share the space.", "Our own script averages the atoms' charges, and gives any maximum of the density on a bond between two like atoms of a non-metal or metalloid to those atoms.", "Electrons between the atoms, as in an electride, count as an atom's unless the density has a maximum there."], "structure": {"cell": {"a": 4.496, "c": 11.037}, "sites": [["Ni", "2d", "1/3", "2/3", 0.1682], ["Rh", "1a", 0, 0, 0], ["Rh", "1b", 0, 0, 0.5], ["Rh", "2d", "1/3", "2/3", 0.6675], ["In", "2c", 0, 0, 0.2466], ["In", "2d", "1/3", "2/3", 0.4142], ["In", "2d", "1/3", "2/3", 0.9177]], "relaxed_in": "r²SCAN", "starting_structure": "a calculated one from the Alexandria database"}, "values": {"mean_charges_e": {"Ni": -0.24, "Rh": -0.76, "In": 0.59}, "charges_of_unlike_sites_e": {"Rh1": -0.85, "Rh2": -0.67, "Rh3": -0.76, "In1": 0.58, "In2": 0.65, "In3": 0.53}, "mean_basin_volumes_Å3": {"Ni": 13.8, "Rh": 18.2, "In": 15.5}}, "ground_state": {"method": "r²SCAN", "program": "our DFT code", "energy_above_hull_meV_per_atom": 62, "magnetic_order": "none"}, "run_times": {"this_property": ["Our DFT code, r²SCAN single point with Bader charges (12 atoms, 605 k-points): 29 s on 4 vCPUs (AMD EPYC)."]}}